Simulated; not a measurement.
{"formula": "Sr3AgN", "space_group": "Pm-3m", "property": "Bader charges", "method": {"name": "r²SCAN+rVV10, with Bader's analysis of the density", "program": "our DFT code", "known_error": "In our tests on over 100 crystals, our DFT code's and VASP's mean charges of an element differed by 0.01 e in the median, and by about 0.3 e at most, in perchlorates, where our DFT code's match a calculation with all the electrons."}, "notes": ["A Bader charge is not an oxidation state: in a salt it's usually smaller, and in an alloy it also counts how the atoms share the space.", "Our own script averages the atoms' charges, and gives any maximum of the density on a bond between two like atoms of a non-metal or metalloid to those atoms.", "Electrons between the atoms, as in an electride, count as an atom's unless the density has a maximum there."], "structure": {"cell": {"a": 5.195}, "sites": [["Sr", "3c", 0, 0.5, 0.5], ["Ag", "1a", 0, 0, 0], ["N", "1b", 0.5, 0.5, 0.5]], "relaxed_in": "r²SCAN+rVV10", "starting_structure": "a calculated one from the Alexandria database"}, "values": {"mean_charges_e": {"Sr": 1.28, "Ag": -1.8, "N": -2.04}, "mean_basin_volumes_Å3": {"Sr": 22.1, "Ag": 52.4, "N": 21.5}}, "ground_state": {"method": "r²SCAN+rVV10", "program": "our DFT code", "energy_above_hull_meV_per_atom": 80, "magnetic_order": "none"}, "run_times": {"this_property": ["Our DFT code, r²SCAN+rVV10 single point with Bader charges (5 atoms, 686 k-points): 11 s on 4 vCPUs (AMD EPYC)."]}}